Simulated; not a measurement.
{"formula": "ThPt3Si", "space_group": "I4mm", "property": "Bader charges", "method": {"name": "r²SCAN, with Bader's analysis of the density", "program": "our DFT code", "known_error": "In our tests on over 100 crystals, our DFT code's and VASP's mean charges of an element differed by 0.01 e in the median, and by about 0.3 e at most, in perchlorates, where our DFT code's match a calculation with all the electrons."}, "notes": ["Sites are numbered by element in the order of the structure's list, and are given only where an element's atoms differ by 0.05 e or more.", "A Bader charge is not an oxidation state: in a salt it's usually smaller, and in an alloy it also counts how the atoms share the space.", "Our own script averages the atoms' charges, and gives any maximum of the density on a bond between two like atoms of a non-metal or metalloid to those atoms.", "Electrons between the atoms, as in an electride, count as an atom's unless the density has a maximum there.", "The values leave out spin–orbit coupling."], "values": {"mean_charges_e": {"Th": 2.06, "Pt": -1.17, "Si": 1.46}, "charges_of_unlike_sites_e": {"Pt1": -1.45, "Pt2": -1.03}, "mean_basin_volumes_Å3": {"Th": 20.1, "Pt": 21.0, "Si": 8.8}}, "structure": {"cell": {"a": 4.072, "c": 11.073}, "sites": [["Th", "2a", 0, 0, 0], ["Pt", "2a", 0, 0, 0.4228], ["Pt", "4b", 0, 0.5, 0.2465], ["Si", "2a", 0, 0, 0.6331]], "relaxed_in": "r²SCAN", "starting_structure": "a calculated one from the Alexandria database"}, "ground_state": {"method": "r²SCAN", "program": "our DFT code", "energy_above_hull_meV_per_atom": 0, "magnetic_order": "none"}, "run_times": {"this_property": ["Our DFT code, r²SCAN single point with Bader charges (5 atoms, 972 k-points): 24 s on 4 vCPUs (Intel Xeon)."]}}